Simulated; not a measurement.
{"formula": "NiPtBi", "space_group": "P-3m1", "property": "magnetic ordering temperature, exchange couplings and magnons", "method": {"name": "r²SCAN linear response, with a classical Monte Carlo", "program": "The DFT code and UppASD 6.0.2"}, "notes": ["The spins are turned slightly, with all the electrons free to relax, and the energy is mapped on E = −Σ J e·e over pairs of unit vectors, so a positive J favours parallel spins.", "The model leaves out anisotropy, which can hold a collinear order against a small gain.", "The Curie–Weiss temperature is much rougher than an ordering temperature, and can have the wrong sign where couplings compete.", "A coupling's neighbours are the number of such pairs that an atom of its first site has, on average.", "The values leave out spin–orbit coupling."], "caution": "Some of these results are doubtful; see the notes after them.", "structure": {"cell": {"a": 4.04, "c": 8.304}, "sites": [["Ni", "2d", "1/3", "2/3", 0.0158], ["Pt", "2c", 0, 0, 0.1591], ["Bi", "2d", "1/3", "2/3", 0.6715]], "relaxed_in": "r²SCAN+rVV10", "starting_structure": "a calculated one from the Alexandria database"}, "values": {"curie_temperature_K": null, "mean_field_temperature_K": null, "curie_weiss_temperature_K": 133, "model_keeps_the_order": false, "magnon_bandwidth_meV": null, "mean_spins_with_what_they_induce_μB": {"Ni": 0.37}, "chief_couplings": [{"pair": "Ni–Ni", "distance_Å": 2.35, "neighbours": 3, "J_meV": 9.7}, {"pair": "Ni–Ni", "distance_Å": 4.04, "neighbours": 6, "J_meV": -0.02}, {"pair": "Ni–Ni", "distance_Å": 4.67, "neighbours": 3, "J_meV": 1.5}, {"pair": "Ni–Ni", "distance_Å": 6.18, "neighbours": 6, "J_meV": 0.47}, {"pair": "Ni–Ni", "distance_Å": 8.08, "neighbours": 6, "J_meV": -0.26}, {"pair": "Ni–Ni", "distance_Å": 8.41, "neighbours": 6, "J_meV": 0.22}, {"pair": "Ni–Ni", "distance_Å": 13.53, "neighbours": 24, "J_meV": -0.02}]}, "ground_state": {"method": "r²SCAN+rVV10", "program": "dft", "energy_above_hull_meV_per_atom": 109, "magnetic_order": "ferromagnetic", "kind_of_order_is_decided_in_this_method": false}, "notes_on_the_results": {"notes": ["In this calculation it is a metal.", "All of one atom's couplings add up to: Ni +34.3 meV. The model fades them out between 12 and 24 Å, and each sum is of the faded ones, though the chief couplings are given whole.", "Cooled in UppASD, the model ends in another collinear order, 1.4 meV per spin below this order. That gain is 7.3% of the cooled state's energy. In that state the Ni–Ni pairs at 9.23 Å that are parallel in this order have a mean cosine of −1.00, and the Ni–Ni pairs at 13.53 Å that are parallel in this order have a mean cosine of −1.00.", "In a classical Monte Carlo (UppASD) the cooled state orders at 88 K, against 143 K in mean field. Since that state isn't the collinear order that was calculated, neither of its temperatures is given as a value. Couplings from small turns may not hold so far from the calculated order, so they suggest only that turning some spins would lower it. Moments this small change their size as they turn, which the model leaves out, so the temperatures may be wrong by a factor of two or more.", "The response is on a k-mesh of 882 points, with a smearing of 0.1 eV.", "A metal's distant couplings converge slowly. In our test on 142 metals of up to 16 atoms, by the force theorem, a k-mesh 1.5 times as fine, with the couplings faded out by 36 Å, changed the mean-field temperature by a median 1%. It changed those stiffnesses and magnon speeds that we would give as values by a median 3%, and one in ten by over 14%, and it reversed the order's stability against small turns in 9 of the metals.", "The remaining notes are on the crystal's structure and ground state.", "The magnetic order is undecided, since the lowest states are too close to rank with confidence. DFT often gives a metal weak moments that the real one lacks, so this one's may not be real."]}, "run_times": {"this_property": ["r²SCAN single point (6 atoms, 196 k-points, spin-polarised, light settings): 14 s on 4 vCPUs (Intel Xeon).", "r²SCAN single point with exchange couplings (6 atoms, 882 k-points, spin-polarised): 8.6 min on 8 vCPUs (Intel Xeon).", "UppASD, classical Heisenberg Monte Carlo temperature scan with the model's ground state (2 spins and 979 couplings per cell, supercells of some thousands of spins): 7.5 min on 2 vCPUs (AMD EPYC).", "Together these used 84 vCPU-minutes."]}}